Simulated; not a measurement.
{"formula": "CaGe(BO3)2", "space_group": "R-3", "property": "point defect", "of": {"defect": "O vacancy"}, "method": {"name": "HSE06 supercell at one k-point, with the atoms held where r²SCAN left them after a search in PBEsol, and corrected for its size", "program": "VASP 6.6.1, with our DFT code for the band gap and the permittivities, and pydefect 0.10.1 for the correction", "known_error": "Seven anion vacancies' levels were 0.5 eV from measured ones on average."}, "notes": ["Charges from +2 to −2 were calculated, in a supercell of 110 atoms whose images lie 10.8 Å apart. There, at one mean-value k-point, away from Γ, VASP relaxed ten defect structures with PBEsol, and then, with r²SCAN, the best at each charge that the defect held. A relaxation stops, often at its first step in the second functional, once it is predicted to gain under 4 meV more in the first or 8 meV in the second, and that gain is counted. One that runs out of steps may have up to 50 meV left. The size correction (after Kumagai and Oba) uses a static permittivity of 7.5 to 9.4 by axis.", "Only the nearest neighbours are listed, so longer bonds may be left out.", "The remaining notes are on the crystal's structure and ground state.", "The gap in r²SCAN is typically 20 to 30% too narrow, by our tests."], "caution": "Some of these results are doubtful; see the notes after them.", "structure": {"cell": {"a": 4.708, "c": 15.637}, "sites": [["Ca", "3a", 0, 0, 0], ["Ge", "3b", 0, 0, 0.5], ["B", "6c", 0, 0, 0.2335], ["O", "18f", 0.0207, 0.4013, 0.9042]], "relaxed_in": "r²SCAN", "starting_structure": "a calculated one, made by putting other elements into a structure from the Materials Project or the Crystallography Open Database and relaxing it with the learned potential PET-OMat"}, "values": {"host_band_gap_eV": 6.7, "stable_charges": [2, 0, -2], "further_charges_may_be_stable": true, "transition_levels": [{"charges": "+2/0", "above_valence_band_eV": 3.78, "below_conduction_band_eV": 2.92}, {"charges": "0/-2", "above_valence_band_eV": 5.9, "below_conduction_band_eV": 0.8}]}, "ground_state": {"method": "r²SCAN", "program": "our DFT code", "energy_above_hull_meV_per_atom": 6, "magnetic_order": "none"}, "notes_on_the_results": {"notes": ["VASP then ran HSE06 on five of the defect's structures and on the perfect cell, with the atoms held. Those are the states that were stable in r²SCAN or might become so, and the hybrid hasn't tested any other charge. The valence-band top is the perfect cell's highest level, moved by r²SCAN's step from its k-point to the true top, and the gap of 6.7 eV is HSE06's by our DFT code.", "As the Fermi level rises through the gap, the defect's charge goes from +2 to 0, then −2. (+2/0) lies 3.78 eV above the valence-band top and 2.92 eV below the conduction-band bottom. It takes more than one electron at once (negative U), and there the charge +1 lies 0.19 eV higher. (0/−2) lies 5.90 eV above the valence-band top and 0.80 eV below the conduction-band bottom. It takes more than one electron at once, but there the charge −1 lies 0.05 eV higher, so near that a negative U isn't shown.", "Counting from the valence-band top, the study from r²SCAN's energies, in the same gap, has (+2/0) at 3.66 eV; (0/−1) at 5.83 eV; (−1/−2) at 5.95 eV.", "At a charge of +2, one B atom nearby moves 1.0 Å away from the site, and then has 3 O at 1.33 to 1.47 Å. At a charge of 0, its nearest B (at first 1.38 Å away) moves about 0.2 Å inwards. At a charge of −2, its nearest B (at first 1.38 Å away) moves by under 0.05 Å on average.", "In the study in r²SCAN, the last electron at a charge of −2 is bound hardly more deeply, if at all, than one that traps itself in the perfect crystal, which gains 0.91 eV with its self-interaction avoided. So it may belong or pass to the host, and that charge may not be stable. HSE06 often makes so wide a gap too narrow, by a few tenths of an eV or, in the widest, by over 2 eV, so levels may lie further from one edge or both than is given, and one just inside the true gap may be missed."]}, "run_times": {"this_property": ["Our DFT code, r²SCAN single point (10 atoms, 100 k-points): 3 s on 4 vCPUs (Intel Xeon 6975P-C).", "Our DFT code, HSE06 single point with band energies (10 atoms, 4×4×4 k-mesh, bands at 1 k-point): 20 s on 16 vCPUs (Intel Xeon).", "Our DFT code, r²SCAN single point with band energies (10 atoms, 196 k-points, bands at 4 k-points): 4 s on 4 vCPUs (AMD EPYC).", "Our DFT code, r²SCAN DFPT Γ-point phonons, permittivity and Born charges with their ground state (10 atoms, 100 k-points, further k-points of its own for the field's response): 17 s on 4 vCPUs (Intel Xeon 6975P-C).", "pydefect, finite-size charge corrections, 16 runs: 1 to 4 s each on 4 vCPUs (AMD EPYC), summing to 38 s.", "Its runs, timed or not, include those on the perfect crystal, and the semilocal search for the defect's structures."]}}